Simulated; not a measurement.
{"formula": "Bi(SO4)F", "space_group": "C2/m", "property": "lattice thermal conductivity", "of": {"temperature_K": 600}, "method": {"name": "the phonons' Boltzmann equation by relaxation times, with three-phonon and isotope scattering, and wave-like tunnelling between branches, on forces from r²SCAN", "program": "The DFT code and phono3py 4.13, with our own scripts for the force constants", "known_error": "In our tests near 300 K, some in PBEsol, crystals that were too anharmonic for this method or had imaginary modes came out at 0.3 to 4 times the measured value."}, "notes": ["The crystal is taken as perfectly ordered, and any mixing of its elements on one kind of site, as in a solid solution, would usually lower the conductivity, and greatly if their masses differ widely.", "An element's sites are numbered in the order in which the structure lists them.", "Wavevectors q are in the reciprocal axes of the conventional cell.", "The vibrations are calculated without spin–orbit coupling, which can shift them with such heavy atoms.", "The remaining notes are on the crystal's structure and ground state.", "With spin–orbit coupling a gap in r²SCAN is usually too narrow, so it needn't be nearer the real one than the gap without."], "caution": "Some of these results are doubtful; see the notes after them.", "structure": {"cell": {"a": 9.209, "b": 7.071, "c": 6.586, "beta": 106.52}, "sites": [["Bi", "4i", 0.2072, 0, 0.1424], ["S", "4i", 0.3479, 0, 0.7253], ["O", "4i", 0.2408, 0, 0.5124], ["O", "4i", 0.4957, 0, 0.2784], ["O", "8j", 0.1849, 0.3339, 0.1517], ["F", "4i", 0.0233, 0, 0.8226]], "relaxed_in": "r²SCAN", "starting_structure": "a calculated one from the Alexandria database"}, "values": {"conductivity_W_per_m_K": null}, "ground_state": {"method": "r²SCAN", "program": "dft", "energy_above_hull_meV_per_atom": 12, "magnetic_order": "none"}, "notes_on_the_results": {"notes": ["The conductivity isn't settled, since the fitted force constants give imaginary phonons, among them one of 18i cm⁻¹ at q = (2/5, 0, 1/3) (in the Brillouin zone of C2/m), moving the atoms mostly along b, with 46% of its kinetic energy on O (24% on O2 and 21% on O3), 31% on Bi and 18% on F, so the crystal may be unstable at 0 K in this method, though the error from the fit or the k-points can be as large in a soft mode.", "With the imaginary modes simply left out, phono3py gives 0.81 W/(m K) at 600 K, as a mean over directions, with principal values from 0.75 to 0.84. That is by relaxation times and tunnelling, and without four-phonon scattering. It may be far off, and counts as no value. In our test in DFT, five real crystals with modes of up to 110i cm⁻¹ came out at 0.3 to 1.9 times their measured conductivities.", "A separate calculation of its harmonic spectrum, by frozen waves, found no imaginary mode at its own wavevectors.", "The remaining notes are on the crystal's structure and ground state.", "Another structure of this formula, one built by analogy with a form of YSO₄F, in space group Pnma, lies 9 meV per atom below the crystal.", "Without spin–orbit coupling, a wide gap in r²SCAN of an oxide of Bi is typically within about 10% of the measured edge of absorption."]}, "run_times": {"this_property": ["Drawing of randomly displaced supercells: 2 s on 4 vCPUs (AMD EPYC).", "r²SCAN single point, 74 runs: from 7 s (56 atoms, 2×2×2 k-mesh) to 19 s (70 atoms, 9 k-points) on 16 vCPUs (AMD EPYC), summing to 12 min.", "r²SCAN single point, 30 runs: from 12 s (42 atoms, 4 k-points) to 22 s (70 atoms, 3 k-points) on 4 vCPUs (AMD EPYC), summing to 8.6 min.", "r²SCAN DFPT permittivity and Born charges with their ground state (14 atoms, 48 k-points, further k-points of its own for the field's response): 20 s on 16 vCPUs (AMD EPYC).", "phono3py, harmonic phonons, after a fit of force constants to given forces (14 atoms, 630 q-points): 84 s on 16 vCPUs (AMD EPYC).", "phono3py, phonon Boltzmann transport by relaxation times with three-phonon scattering, after a fit of force constants to given forces (14 atoms, 630 q-points): 3.9 min on 16 vCPUs (AMD EPYC).", "Together these used 5.4 vCPU-hours."]}}